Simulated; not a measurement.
{"material": "amorphous B₃₇Si₃₂Y₃₁ oxide", "nominal_atomic_percent": {"B": 13.91, "O": 62.41, "Si": 12.03, "Y": 11.65}, "how_its_cells_were_made": "The learned potential PET-MAD-S 1.6 cooled 6 melts of about 102 atoms (starting temperature 3600 to 4400 K) at 100 to 120 K/ps, with its pressure corrected to DFT's, to 45% of their starting temperature, and then to 300 K in a few ps. VASP, in r²SCAN+rVV10 without spin, then relaxed each glass's atoms and volume at 0 K. Springs kept the hot anions from pairing. So fast a quench leaves more disorder than a real glass has, and the composition may really crystallise or unmix.", "cell": "Number 3 of 6. One cell's values scatter about the glass's.", "atoms_in_the_cell": {"B": 14, "O": 63, "Si": 12, "Y": 12}, "structure": {"method": "A learned potential's quench, last relaxed in r²SCAN+rVV10 by our DFT code.", "cubic_cell_side_angstrom": 10.74, "positions_angstrom": {"B": [[3.0, 0.96, 5.79], [1.71, 2.99, 9.5], [10.12, 6.13, 0.49], [0.31, 7.33, 3.76], [10.23, 0.43, 3.33], [4.22, 10.4, 7.52], [5.79, 3.22, 0.13], [2.49, 4.28, 2.09], [9.7, 0.38, 0.82], [8.25, 4.38, 4.82], [3.71, 6.81, 8.67], [2.33, 9.71, 9.26], [6.0, 7.51, 8.88], [10.27, 3.71, 10.37]], "O": [[7.55, 10.59, 3.39], [5.64, 6.42, 0.62], [7.8, 3.15, 5.07], [4.8, 1.7, 2.77], [8.2, 8.44, 0.24], [0.06, 4.82, 0.25], [2.72, 2.1, 9.62], [5.03, 6.76, 8.33], [0.39, 2.68, 10.0], [8.07, 4.99, 3.63], [9.96, 10.24, 4.4], [10.24, 10.64, 2.05], [7.2, 7.39, 3.03], [9.65, 7.13, 3.87], [5.05, 0.17, 8.62], [5.73, 4.06, 9.78], [10.46, 1.68, 3.69], [9.02, 5.03, 5.79], [0.38, 7.11, 0.48], [1.86, 4.18, 8.88], [2.66, 10.11, 10.48], [9.33, 6.34, 9.92], [2.71, 6.97, 7.8], [0.77, 4.12, 5.53], [6.01, 10.47, 0.46], [1.09, 8.95, 9.16], [1.77, 4.85, 3.16], [0.91, 8.11, 2.94], [5.15, 2.03, 0.05], [1.95, 0.11, 5.7], [5.82, 1.61, 5.2], [3.32, 6.64, 10.01], [3.2, 1.94, 4.85], [2.36, 3.01, 1.74], [3.68, 7.82, 1.56], [4.67, 9.42, 6.56], [9.04, 6.01, 1.51], [8.29, 0.77, 5.81], [2.96, 9.79, 8.08], [4.86, 3.93, 4.26], [6.67, 3.49, 1.15], [0.33, 8.67, 6.65], [5.72, 8.64, 9.58], [0.91, 6.67, 4.88], [3.36, 5.13, 1.4], [3.44, 8.2, 4.25], [4.75, 4.04, 6.87], [8.96, 3.6, 10.01], [5.61, 6.25, 5.44], [10.02, 2.92, 7.21], [7.93, 8.87, 5.51], [3.1, 5.47, 5.42], [10.56, 5.73, 7.49], [5.17, 9.37, 2.97], [7.3, 7.06, 8.79], [3.83, 0.94, 6.88], [7.62, 10.57, 9.05], [10.32, 10.58, 10.49], [9.39, 8.47, 8.4], [7.02, 2.24, 7.6], [10.43, 0.22, 7.77], [8.68, 1.25, 0.73], [2.65, 10.13, 2.32]], "Si": [[7.17, 1.99, 6.04], [6.18, 10.25, 9.58], [8.33, 10.25, 4.73], [1.71, 5.2, 4.71], [8.46, 6.42, 2.97], [10.32, 4.38, 6.65], [3.6, 8.94, 2.83], [10.7, 9.42, 8.06], [8.58, 7.77, 9.62], [4.02, 6.42, 0.77], [4.67, 4.94, 5.56], [4.68, 2.32, 4.25]], "Y": [[4.72, 2.56, 8.38], [0.06, 1.32, 5.8], [3.3, 1.25, 1.0], [9.45, 7.31, 6.21], [0.96, 9.16, 1.0], [2.51, 8.52, 6.15], [7.43, 5.11, 10.61], [5.75, 8.3, 4.9], [9.02, 1.48, 9.06], [1.13, 6.12, 9.25], [6.77, 1.29, 1.86], [6.3, 8.46, 1.34]]}}, "density": {"method": "The volume that VASP's r²SCAN+rVV10 gave after the learned potential's quench.", "known_error": "It was 4% from the measured density (root mean square) in 45 oxide glasses and dense films.", "g_per_cm3": 3.44}, "thermal_conductivity": {"method": "Calculated by the harmonic theory of Allen and Feldman, in r²SCAN+rVV10 without spin, by our plane-wave PAW DFT code. That relaxed the cell's atoms again at its volume, to 0.003 eV/Å, and found its force constants by perturbation theory, at 500 eV and Γ. They were interpolated to 4×4×4 wavevectors, with the long-ranged forces of the Born charges. A mode's diffusivity sums its couplings to the others by the heat flux, and we gave that sum's delta function a Gaussian's standard deviation of 1.4 meV, which is four spacings of the lower half of the modes. The modes have Bose–Einstein statistics, and the structure is frozen at every temperature. Anharmonicity, the long free paths of sound waves, any electrons' heat and a film's interfaces are left out.", "known_error": "It usually reads low, and it failed its check on films. For about 55 bulk oxide glasses at room temperature, it gave a median 0.8 of the measured value, and 0.65 to 1.1 for eight in ten. About a quarter of those were measured as diffusivities, which we multiplied by our own heat capacities. For 19 oxide and nitride films the median was 0.8 too, but that range was 0.5 to 1.6, and it predicted the changes between one laboratory's films no better than assuming none. In–Zn and In–Ga–Zn oxides read 0.45 to 0.75, and no oxide of Hf or Zr could be checked. Other temperatures are nearly unchecked, and the cold values can be much lower still, as Si₃N₄'s was at 100 K.", "at_300_k_w_per_m_k": 0.65, "along_x_y_and_z_at_300_k_w_per_m_k": [0.668, 0.643, 0.639], "by_temperature_w_per_m_k": {"100 K": 0.369, "150 K": 0.484, "200 K": 0.559, "250 K": 0.611, "300 K": 0.65, "400 K": 0.704, "500 K": 0.739, "600 K": 0.762}}, "dielectric_response": {"method": "Perturbation theory in r²SCAN+rVV10 by our DFT code, on a shifted 2×2×2 mesh, with the ions' part from the harmonic modes at Γ. One soft mode can dominate that part in a cell.", "known_error": "These weren't themselves checked against measurements. In 356 oxide cells both constants were a median 2% above those of a method in VASP, whose static constant erred by about 25% against measured oxides. That one was 1.6 to 1.8 times too high for five of nine films with much La or Zr, and only 0.4 to 0.6 of the four highest measured constants, those of Nb₂O₅, SrTa₂O₆, LaLuO₃ and a bismuth borate.", "electronic_dielectric_constant": 2.87, "static_dielectric_constant": 8.36, "mean_born_charges_e": {"B": 2.24, "O": -1.83, "Si": 3.31, "Y": 3.71}}, "run_times": ["r²SCAN+rVV10 relaxation, perturbation theory with a field and Allen–Feldman sums in our DFT code (101 atoms): 388 s on 16 vCPUs (AMD EPYC)."]}